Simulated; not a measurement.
{"formula": "Ca4Ni3C5", "space_group": "C2/m", "property": "Seebeck coefficient against doping and temperature", "of": {"carriers": "electrons"}, "method": {"name": "Boltzmann equation at a constant relaxation time, on r²SCAN's bands with spin–orbit coupling", "program": "The DFT code and BoltzTraP2 26.3.1", "known_error": "In our tests on six undoped semimetals at 300 K, it had the wrong sign in four, and missed the measured coefficients by 9 to 177 μV/K. In later tests with the DFT code on ScAs and WSi₂, whose bands overlap by over 1 eV, it had the right signs, and missed their small coefficients by up to 7 μV/K. Our only test on a doped crystal whose bands overlap by over 0.1 eV in r²SCAN was Cu₃SbSe₄, which is really a semiconductor, and there it missed measured coefficients by up to 340 μV/K. Our checks add no k-points between the lines that a note describes, so a value can occasionally be off by several times what they show, above all where many bands cross near an edge, as in a supercell."}, "notes": ["Each mass is that of one parabolic band with as many electrons and the same conductivity or Seebeck coefficient. Those are of the electrons alone, and count the undoped crystal's own among them.", "The values without an axis are for grains of all orientations side by side. In so low a symmetry the axes are the conductivity's principal ones, which are found anew at each doping and temperature.", "While one sign of carrier conducts, the coefficient depends on how the relaxation time changes with energy, and not on its length. The second set of values has scattering in proportion to the density of states, which in doped crystals missed measurements by more, nearly always falling short, and sometimes had the wrong sign. Among undoped semimetals it had the measured sign in CoSi, NbP, NbAs, TaAs and ScAs, but on r²SCAN's bands not in Fe₂VAl.", "Doping only moves the Fermi level in the static crystal's bands, which is crude at 10²¹ per cm³. Phonon drag and polarons are left out, and whether the crystal can be so doped or so heated isn't calculated."], "caution": "Some of these results are doubtful; see the notes after them.", "structure": {"cell": {"a": 11.049, "b": 3.744, "c": 9.743, "beta": 112.56}, "sites": [["Ca", "4i", 0.1001, 0, 0.3983], ["Ca", "4i", 0.2555, 0, 0.8368], ["Ni", "2a", 0, 0, 0], ["Ni", "4i", 0.4589, 0, 0.163], ["C", "2b", 0, 0.5, 0], ["C", "4i", 0.3277, 0, 0.3888], ["C", "4i", 0.3983, 0, 0.3095]], "relaxed_in": "r²SCAN", "starting_structure": "a calculated one from the Materials Project"}, "values": {"net_doping_per_cm3": [1e+18, 1e+19, 1e+20, 1e+21], "seebeck_coefficient_microvolt_per_K": {"300 K": [-4, -4, -4, -6], "600 K": [-12, -12, -12, -16], "900 K": [-22, -22, -22, -26]}, "seebeck_coefficient_with_scattering_by_density_of_states_microvolt_per_K": {"300 K": [-16, -16, -19, -24], "600 K": [-18, -18, -20, -28], "900 K": [-14, -14, -15, -18]}, "seebeck_coefficient_by_axis_microvolt_per_K": {"best conducting": {"300 K": [-27, -27, -26, -17], "600 K": [-51, -50, -49, -37], "900 K": [-70, -70, -68, -54]}, "second": {"300 K": [50, 50, 51, 62], "600 K": [75, 75, 77, 92], "900 K": [84, 84, 86, 94]}, "third": {"300 K": [-29, -29, -28, -22], "600 K": [-56, -56, -55, -45], "900 K": [-78, -78, -76, -64]}}, "conductivity_over_relaxation_time_1e18_per_ohm_m_s": {"300 K": [54, 54, 55, 57], "600 K": [55, 55, 55, 59], "900 K": [55, 55, 56, 60]}, "conductivity_over_relaxation_time_by_axis_1e18_per_ohm_m_s": {"best conducting": {"300 K": [94, 94, 97, 120], "600 K": [94, 94, 96, 120], "900 K": [93, 93, 96, 120]}, "second": {"300 K": [50, 50, 48, 27], "600 K": [51, 51, 49, 30], "900 K": [53, 53, 51, 36]}, "third": {"300 K": [19, 19, 20, 25], "600 K": [19, 19, 20, 26], "900 K": [20, 20, 20, 26]}}, "undoped_seebeck_coefficient_microvolt_per_K": {"300 K": -4, "600 K": -12, "900 K": -22}, "undoped_seebeck_coefficient_with_scattering_by_density_of_states_microvolt_per_K": {"300 K": -16, "600 K": -18, "900 K": -14}, "undoped_seebeck_coefficient_by_axis_microvolt_per_K": {"best conducting": {"300 K": -27, "600 K": -51, "900 K": -70}, "second": {"300 K": 50, "600 K": 75, "900 K": 84}, "third": {"300 K": -29, "600 K": -56, "900 K": -78}}, "undoped_conductivity_over_relaxation_time_1e18_per_ohm_m_s": {"300 K": 54, "600 K": 55, "900 K": 55}, "undoped_conductivity_over_relaxation_time_by_axis_1e18_per_ohm_m_s": {"best conducting": {"300 K": 94, "600 K": 94, "900 K": 93}, "second": {"300 K": 50, "600 K": 51, "900 K": 53}, "third": {"300 K": 19, "600 K": 19, "900 K": 20}}, "undoped_carriers_of_each_sign_per_cm3": {"300 K": 9.1e+20, "600 K": 9.7e+20, "900 K": 1.1e+21}, "fermi_level_above_the_conduction_band_bottom_eV": {"300 K": [0.33, 0.33, 0.34, 0.41], "600 K": [0.33, 0.33, 0.34, 0.41], "900 K": [0.33, 0.33, 0.34, 0.41]}, "conductivity_mass_in_electron_masses": {"300 K": [0.72, 0.73, 0.73, 0.79], "600 K": [0.76, 0.76, 0.76, 0.84], "900 K": [0.82, 0.82, 0.83, 0.92]}, "seebeck_mass_in_electron_masses": {"300 K": [0.95, 0.95, 0.95, 0.95], "600 K": [0.96, 0.96, 0.96, 0.97], "900 K": [0.99, 0.99, 0.99, 1.0]}, "highest_power_factor_over_relaxation_time_1e10_W_per_m_K2_s": {"300 K": 0.18, "600 K": 1.5, "900 K": 3.9}, "doping_at_that_power_factor_per_cm3": {"300 K": 1e+21, "600 K": 1e+21, "900 K": 1e+21}, "seebeck_coefficient_at_that_power_factor_microvolt_per_K": {"300 K": -6, "600 K": -16, "900 K": -26}, "overlap_of_these_bands_eV": 0.51}, "ground_state": {"method": "r²SCAN", "program": "dft", "energy_above_hull_meV_per_atom": 0, "magnetic_order": "none"}, "notes_on_the_results": {"notes": ["The undoped crystal's own electrons and holes change the coefficient by 10 μV/K or more up to 10²¹ per cm³ at 300 K, up to 10²¹ at 600 K and up to 10²¹ at 900 K, and the second set's often at heavier doping and lower temperature too. Those values hang on the overlap, and on giving electrons and holes the same relaxation time. r²SCAN can close a real gap. HSE06 gives these bands no gap.", "The bands have an overlap of 0.51 eV, against an overlap of 0.52 eV without spin–orbit coupling. A narrow gap or an overlap can change much with the method, and these results with it.", "Within 0.3 eV of their bottom, the conduction bands have minima at the zone-boundary point k = (0, 0, 0.5) (one valley). Here k is in the reciprocal axes of the conventional cell. Valleys with a barrier of under 15 meV between them count as one. Where two bands cross, the interpolation can make the crossing look like a valley.", "The sums count the calculated bands' states within 1.2 eV of the band edges, with BoltzTraP2's limit on the Fermi function's argument (fd._FD_XMAX) set to 60. For the second set, our script finds the mean squared velocity at each energy in bins of 0.005 meV, on up to eight randomly shifted k-meshes.", "BoltzTraP2 interpolated the bands from 3,269 k-points that symmetry leaves distinct, and misses further points near the edges by about 1 meV. The crystal's lattice planes lie up to 9.0 Å apart, so each k-point near a band edge was put on a line of 16 across the zone, at right angles to those planes. As a check, the sums were repeated with lines of half as many, and with a Fourier series that is smoother from one line to the next, and on a coarser mesh of the interpolated bands, each time with other random shifts. That changes the given tables of Seebeck coefficients and conductivities by 1% or less, with a coefficient's size taken as at least 86 μV/K and at most 500.", "If the real crystal has a gap, even HSE06 may leave it too narrow or closed, since the structure was relaxed without one, which can move the bonds that set it.", "The undoped values hang on the overlap, and the coefficient above all on the assumption that electrons and holes have the same relaxation time.", "The highest power factor is sought among the dopings of 10¹⁷ to 10²¹ per cm³ that give the coefficient the carriers' own sign, and leave the Fermi level within 0.5 eV of the overlap. At 300, 600 and 900 K it is still rising at one of those limits. At 300, 600 and 900 K its coefficient is under 100 μV/K in size, so the carriers' own conduction of heat would leave a poor thermoelectric."]}, "run_times": {"this_property": ["r²SCAN+SOC single point with band energies, 3 runs (12 atoms, 288 k-points): from 32 s (bands at 61 k-points) to 76 s (bands at 296 k-points) on 16 vCPUs (AMD EPYC), summing to 2.8 min.", "r²SCAN+SOC single point with band energies, 11 runs (12 atoms, 288 k-points): from 66 s to 6.5 min (both of those: bands at 245 k-points) on 16 vCPUs (Intel Xeon), summing to 33 min.", "BoltzTraP2, band interpolation and Boltzmann transport, 4 runs (12 atoms, 10 bands): from 27 s (1,640 irreducible k-points) to 95 s (3,269 irreducible k-points) on 4 vCPUs (AMD EPYC), summing to 3.9 min.", "BoltzTraP2, band interpolation and search for valleys (12 atoms, 10 bands, 581 irreducible k-points): 4 s on 4 vCPUs (Intel Xeon).", "Together these used 9.8 vCPU-hours."]}}